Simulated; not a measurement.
{"formula": "Mg4In4Sn", "space_group": "I4/mmm", "property": "electric field gradients and quadrupole couplings", "method": {"name": "r²SCAN", "program": "dft", "known_error": "In our tests on 74 crystals, 83 quadrupole couplings of various elements lay typically 10% from the measured ones, and within 25% four times in five, though small ones can be far off."}, "notes": ["The gradients are for atoms at rest. Vzz is the tensor's principal value of largest size. A coupling is the size of eQVzz/h, for the isotope's tabulated quadrupole moment Q (Stone, IAEA, INDC(NDS)-0833, 2021).", "Spin–orbit coupling is left out, which can move the gradients at and beside In and Sn. In our tests it moved some heavy elements' by next to nothing, and Bi's in Bi₂Se₃ by over half."], "caution": "Some of these results are doubtful; see the notes after them.", "values": {"sites": {"Mg": {"Vzz_1e21_V_per_m2": 0.07, "asymmetry": 0.4, "isotope": "25Mg", "quadrupole_coupling_size_MHz": 0.324, "highest_NQR_line_MHz": 0.094}, "In": {"Vzz_1e21_V_per_m2": 3.87, "asymmetry": 0.33, "Vzz_axis": "at right angles to c (along its bonds to In and Sn)", "isotope": "115In", "quadrupole_coupling_size_MHz": 72.2, "highest_NQR_line_MHz": 11.9}, "Sn": {"Vzz_1e21_V_per_m2": -11.0, "asymmetry": 0.0}}}, "structure": {"cell": {"a": 9.784, "c": 4.425}, "sites": [["Mg", "8h", 0.3343, 0.3343, 0], ["In", "8i", 0.3291, 0, 0], ["Sn", "2a", 0, 0, 0]], "relaxed_in": "r²SCAN", "starting_structure": "a calculated one from the Alexandria database"}, "ground_state": {"method": "r²SCAN", "program": "dft", "energy_above_hull_meV_per_atom": 78, "magnetic_order": "none"}, "notes_on_the_results": {"notes": ["By Löwdin's projections, In's p orbital along the axis of Vzz holds 0.70 electrons, and the two across it 0.88 each on average. These counts move charge from anions to cations, so they compare only between sites with like neighbours, and to about 0.03 electron. In our tests an imbalance of under 0.2 electron followed the gradient poorly.", "At Mg and Sn, a coarser mesh of k-points may change the gradient by up to a quarter, or by 0.04 × 10²¹ V/m² where it is small."]}, "run_times": {"this_property": ["r²SCAN single point with electric field gradients, 2 runs (9 atoms): 9 s (1,029 k-points) and 16 s (2,187 k-points) on 16 vCPUs (AMD EPYC).", "r²SCAN single point (9 atoms, 648 k-points): 25 s on 4 vCPUs (AMD EPYC).", "Together these used 8.3 vCPU-minutes."]}}